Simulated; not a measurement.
{"formula": "Pt3Si", "space_group": "P2_1/m", "property": "relaxed structure and formation energy", "method": {"name": "r²SCAN", "program": "our DFT code", "known_error": "On alloys and other crystals with few anions or none in our tests, it missed measured formation enthalpies by 0.05 eV per atom and volumes by 1.5% on average. Its competing phases and elements may have used any of our builds. Put on one zero, their energies agreed within 0.13 meV per atom in nine of ten, but about one magnetic run in fifty ended in another state."}, "notes": ["The values with spin–orbit coupling rest on a further run, with no atom moved. All the others leave it out. In our tests on six compounds, our DFT code and VASP differed by 0.01 eV per atom on average in the coupling's effect on the formation energy.", "The hull is built from a list of measured and predicted phases of these elements, in the same method. Most of those were relaxed by a learned potential and then loosely by DFT, which in a few left the potential's cell as it was.", "In our tests the cohesive energies of 22 transition metals missed by 0.4 eV per atom on average, and a compound carries its elements' errors in proportion.", "The states at the Fermi level are averaged over about 0.1 eV.", "A label such as Pt1 counts that element's sites, in the structure's order.", "The formation energy is relative to fcc Pt and diamond Si."], "values": {"formation_energy_eV_per_atom": -0.482, "energy_above_hull_meV_per_atom": 121, "cohesive_energy_eV_per_atom": 5.91, "band_gap_eV": 0.0, "states_at_fermi_level_per_eV_per_atom": 0.35, "unenhanced_sommerfeld_coefficient_mJ_per_K2_per_mol_of_atoms": 0.82, "density_g_per_cm3": 16.96, "volume_Å3_per_atom": 15.01, "magnetic_order": "none", "formation_energy_with_spin_orbit_eV_per_atom": -0.44, "band_gap_with_spin_orbit_eV": 0.0, "states_at_fermi_level_with_spin_orbit_per_eV_per_atom": 0.35, "dimensions_of_bonding": 3, "is_polar": false, "nearest_neighbours_Å": {"Pt–Si": 2.43}, "neighbours": {"Pt1": "2 Si at 2.43 Å (96° apart) and 7 Pt at 2.68 to 2.90 Å", "Pt2": "3 Si (2 at 2.45 and 1 at 2.59 Å) and 8 Pt at 2.81 to 2.97 Å", "Pt3": "3 Si (2 at 2.49 and 1 at 2.51 Å) and 9 Pt at 2.68 to 2.92 Å", "Si": "8 Pt at 2.43 to 2.59 Å"}, "shortest_distances_of_other_pairs_Å": {"Si–Si": 3.6}, "lowest_mixture_of_other_formulas": [{"formula": "Pt5Si2", "space_group": "I4/m", "share_of_atoms": 0.875, "formation_energy_eV_per_atom": -0.69, "structure_is_from": "our own calculations"}, {"formula": "Pt", "share_of_atoms": 0.125}], "energy_above_that_mixture_meV_per_atom": 121}, "measured": ["Measured on Pt3Si (α, low-temperature, GePt3 type, C2/m): density 17.56 g/cm³.", "Measured on Pt3Si (phase not stated): density 17.549 g/cm³ (X-ray).", "Measured on Pt3Si (phase not stated): formation enthalpy -210.9 kJ/mol, or -0.5464 eV/atom.", "Measured on Pt3Si (phase not stated): formation enthalpy -211 kJ/mol (298 K)."], "structure": {"cell": {"a": 5.524, "b": 3.6, "c": 6.224, "beta": 104}, "sites": [["Pt", "2e", 0.0712, 0.25, 0.3108], ["Pt", "2e", 0.281, 0.25, 0.9343], ["Pt", "2e", 0.6096, 0.25, 0.3793], ["Si", "2e", 0.6856, 0.25, 0.7939]], "relaxed_in": "r²SCAN", "before_relaxation": {"source": "a calculated one from the Alexandria database", "space_group": "P2_1/m", "cell": {"a": 5.567, "b": 3.647, "c": 6.19, "beta": 103.32}, "sites": [["Pt", "2e", 0.0716, 0.25, 0.3229], ["Pt", "2e", 0.2706, 0.25, 0.9335], ["Pt", "2e", 0.6016, 0.25, 0.3719], ["Si", "2e", 0.6931, 0.25, 0.7951]]}}, "notes_on_the_results": {"notes": ["DFT reaches this structure both by itself and after a learned potential has taken the relaxation's first steps. No distortion of lower symmetry was looked for, except any that an order of spins or orbitals brings, so the crystal may be unstable against one.", "Another structure of this formula, one from the Materials Project in space group Pnma, lies 50 meV per atom below the crystal. That structure has a formation energy of −0.532 eV per atom and 14.8 Å³ per atom, and is listed with 16 atoms in its primitive cell. On its own mesh of k-points, that structure's gap is zero in r²SCAN. The Materials Project or the COD lists a sample in that space group.", "No lower state came from starting with parallel spins."]}, "run_times": {"relaxation_and_ground_state": ["The learned potential PET-MAD, first guess at the structure, which DFT may not use (8 atoms): 16 s on 4 vCPUs (AMD EPYC).", "Our DFT code, r²SCAN single point, 5 runs (8 atoms): from 10 s (80 k-points, spin-polarised) to 22 s (280 k-points, spin-polarised, light settings) on 4 vCPUs, summing to 66 s.", "Our DFT code, r²SCAN single point (8 atoms, 720 k-points): 10 s on 16 vCPUs (AMD EPYC).", "Our DFT code, r²SCAN relaxation (8 atoms, 300 k-points, 7 steps): 13 s on 16 vCPUs (Intel Xeon).", "Our DFT code, r²SCAN relaxation (8 atoms, 120 k-points, 5 steps): 12 s on 4 vCPUs (AMD EPYC).", "Our DFT code, r²SCAN single point with band energies (8 atoms, 378 k-points, bands at 491 k-points): 12 s on 16 vCPUs (AMD EPYC).", "Our DFT code, r²SCAN single point with density of states (8 atoms, 160 k-points, 1,280-point k-mesh for the density of states): 9 s on 16 vCPUs (Intel Xeon).", "Our DFT code, r²SCAN+SOC single point with density of states (8 atoms, 160 k-points, 1,280-point k-mesh for the density of states): 42 s on 16 vCPUs (AMD EPYC).", "Together these used 29 vCPU-minutes."]}}